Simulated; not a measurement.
{"formula": "Sc3Au2Sn", "space_group": "Cmmm", "property": "orbital make-up of the electronic states", "method": {"name": "r²SCAN, with Löwdin's projections of the states", "program": "our DFT code", "known_error": "In our tests on 61 crystals, our DFT code and VASP agreed within 0.05 eV on a centre and 1 point on a share nine times in ten, but another choice of orbitals often changes a share by 10 to 60% of itself, and typically moves a centre by 0.1 eV, or by 0.3 for an early metal's d and 0.7 for a metal's p."}, "notes": ["Our DFT code projects the states on free atoms' orbitals, made orthogonal by Löwdin's method, and our own script averages over energy, so counts and shares are approximate.", "A shell's centre is the mean energy of the middle 80% of its filled states, over all its element's atoms, and its marks are the means around their 10% and 90% points. Its count includes its share of the bonds, so a formally empty shell has one too.", "Energies are from the Fermi level, and states are counted down to −12 eV, or −17 for Sc 3d, Sn 5s and Sn 5p. A shell may have gaps between its marks, so its centre is a mean and needn't be a level. Weight in a distant band can pull a mark far out, and the centre too.", "Densities of states are of both spins, and are converged to about 5%, except beside narrow peaks and in dips. Those at the Fermi level are averaged over about 0.1 eV, so beside a steep edge they take in its tail.", "The rest of the states lies in shells that aren't named, such as most elements' outer s, or in no orbital, as between the atoms. Most metals' empty p shells aren't projected on, so their neighbours' counts and shares take in part of that weight.", "The d shell of Sc is wide enough to take in part of the neighbours' states, so its weight in the filled states and at the Fermi level can be too high.", "These states are calculated without spin–orbit coupling, which would split Au 5d and Sn 5p."], "structure": {"cell": {"a": 4.889, "b": 14.639, "c": 3.427}, "sites": [["Sc", "2a", 0, 0, 0], ["Sc", "4i", 0, 0.3249, 0], ["Au", "4j", 0, 0.1637, 0.5], ["Sn", "2c", 0.5, 0, 0.5]], "relaxed_in": "r²SCAN", "starting_structure": "a calculated one from the Alexandria database"}, "values": {"filled_shells": {"Sc 3d": {"electrons_per_atom": 1.9, "centre_eV": -2.33, "lower_mark_eV": -5.8, "upper_mark_eV": -0.2}, "Au 5d": {"electrons_per_atom": 9.6, "centre_eV": -5.18, "lower_mark_eV": -5.8, "upper_mark_eV": -4.1}, "Sn 5s": {"electrons_per_atom": 1.5, "centre_eV": -8.06, "lower_mark_eV": -9.6, "upper_mark_eV": -3.7}, "Sn 5p": {"electrons_per_atom": 3.3, "centre_eV": -3.08, "lower_mark_eV": -6.1, "upper_mark_eV": -1.1}}, "states_at_the_fermi_level_per_eV_per_atom": 0.64, "mean_states_per_eV_per_atom_in_ranges_from_the_fermi_level": {"−1.5 to 0 eV": 0.47, "−0.3 to 0 eV": 0.59, "0 to 0.3 eV": 0.93, "0 to 1.5 eV": 1.26}, "shares_at_the_fermi_level_percent": {"Sc 3d": 73, "Sn 5p": 6, "Au 5d": 5, "Sn 5s": 1, "the rest": 15}, "states_at_the_fermi_level_per_eV_per_atom_of_its_element": {"Sc 3d": 0.93, "Au 5d": 0.1, "Sn 5s": 0.03, "Sn 5p": 0.22}}, "ground_state": {"method": "r²SCAN", "program": "our DFT code", "energy_above_hull_meV_per_atom": 80, "magnetic_order": "none"}, "notes_on_the_results": {"notes": ["Within 1.5 eV of the Fermi level the density of states, per eV and atom and averaged over about 0.1 eV, is highest (1.49) at +0.95 eV. Within 1.5 eV of the Fermi level it is lowest (0.37) at −1.05 eV."]}, "run_times": {"this_property": ["Our DFT code, r²SCAN single point with density of states (6 atoms, 640 k-points, 3,724-point k-mesh for the density of states): 23 s on 16 vCPUs (AMD EPYC)."]}}